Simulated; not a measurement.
{"material": "amorphous Al₇₅Te₂₅ oxide", "family": "optical oxide films and glasses", "design": {"base": "Al", "second": "Te", "second_percent": 25, "third": null, "third_percent": 0, "fourth": null, "fourth_percent": 0}, "nominal_atomic_percent": {"Al": 28.57, "O": 61.9, "Te": 9.52}, "method": "One cell of this glass, which learned potentials quenched from the melt and DFT then relaxed. One cell's values scatter about the glass's. Springs kept the hot anions from pairing. So fast a quench leaves more disorder than a real glass has, and the composition may really crystallise or unmix. VASP then calculated the cells in r²SCAN+rVV10 at one k-point, without spin. A cell counts as relaxed if no force is over 0.15 eV/Å. A learned potential proposes how the ions follow a strain or a field, and directions in which it slides are pinned. That can leave one cell's modulus a fifth too high. The moduli are Voigt's averages, an upper bound. Neighbours are counted within 1.32 times the cation's usual distance to its three nearest anions, and their means are over the cations. The mean bond length averages each kind of bond's median. The formation energy is from the elements' crystals and molecules, whose runs had their own cutoff and k-meshes, with no correction. The electrons' responses are plain r²SCAN's. The spectrum is of independent electrons on a finer mesh, with the empty bands raised by HSE06's shift. Tauc's line is fitted where α is 30,000 to 200,000 per cm, and no gap is given where it ends well below the cells' lowest transitions. The index is at 633 nm, from ε∞ in a finite field, with that spectrum's dispersion.", "check_against_measurements": {"summary": "Against measurements on dense films and bulk glasses of oxides and oxynitrides, this method's mean error, and its root-mean-square error in a change, were: density 1% low and 5% (45 cases); Young's modulus 18% low and 21% (29 cases); index 1% high and 3% (34 cases); dielectric constant κ 3% low and 37% (76 cases); Tauc gap 13% low and 23% (31 cases, and 1 with no value). Over amorphous materials of all sorts, they were 1% high and 2% for 50 bond lengths, and 1% high and 13% for 53 coordination numbers. No formation energy or thermal conductivity was compared.", "properties": {"density": {"bar": "met", "least_change_taken_as_resolved": "12%"}, "Young's modulus": {"bar": "missed, with an error in a change of 21% (23% among films), against a bar of 11% and 64% for predicting no change", "least_change_taken_as_resolved": "26%"}, "refractive index": {"bar": "missed, with an error in a change of 4.1% among films, against a bar of 3.5% and 19% for predicting no change", "least_change_taken_as_resolved": "7%"}, "dielectric constant κ": {"bar": "missed, with an error in a change of 37% (45% among films), against a bar of 15% and 90% for predicting no change", "least_change_taken_as_resolved": "57%"}, "Tauc gap": {"bar": "missed, with an error in a change of 23%, against a bar of 9% and 39% for predicting no change", "least_change_taken_as_resolved": "26%"}, "mean bond length": {"bar": "missed, with an error in a change of 2.7% among films, against a bar of 2% and 22% for predicting no change", "least_change_taken_as_resolved": "4%"}, "mean coordination number": {"bar": "missed, with an error in a change of 13% (15% among films), against a bar of 10% and 69% for predicting no change", "least_change_taken_as_resolved": "17%"}}}, "atoms_in_the_cell": {"Al": 28, "O": 62, "Te": 10}, "density_g_per_cm3": 3.909, "youngs_modulus_gpa": 89.746, "mean_coordination": 4.263, "mean_bond_length_angstrom": 1.831, "formation_energy_ev_per_atom": -2.541, "static_dielectric_constant": 9.508, "refractive_index": 1.815, "tauc_gap_ev": 4.056, "bulk_modulus_gpa": 61.165, "shear_modulus_gpa": 35.742, "electronic_dielectric_constant": 3.189, "hse06_gap_between_levels_at_gamma_ev": 3.745, "failures": [], "structure_from_the_learned_potential": {"cubic_cell_side_angstrom": 10.888, "positions_angstrom": {"Al": [[6.426, 7.23, 1.592], [3.993, 9.652, 6.093], [4.233, 8.164, 10.38], [9.233, 2.131, 1.031], [1.566, 5.197, 7.22], [6.526, 2.291, 2.389], [3.505, 6.322, 1.802], [10.622, 10.117, 8.829], [9.56, 4.149, 7.276], [0.624, 0.69, 4.775], [4.828, 5.028, 6.561], [1.203, 1.451, 1.863], [8.709, 1.467, 8.671], [0.706, 8.456, 5.999], [5.69, 5.128, 3.359], [1.819, 9.341, 10.534], [3.264, 1.728, 5.669], [6.55, 7.41, 8.12], [9.08, 6.25, 5.135], [2.218, 9.412, 2.869], [10.846, 8.057, 0.919], [0.859, 2.021, 7.614], [9.214, 5.658, 1.806], [2.746, 9.481, 8.264], [5.985, 7.164, 5.126], [4.909, 1.011, 8.227], [2.974, 2.369, 10.143], [4.095, 0.428, 0.694]], "O": [[1.113, 3.207, 2.277], [9.426, 5.766, 3.487], [10.496, 8.919, 7.463], [8.113, 9.892, 3.904], [1.251, 6.617, 6.1], [2.098, 5.672, 3.322], [7.388, 8.988, 7.858], [10.028, 7.846, 5.146], [3.857, 0.122, 4.984], [4.307, 1.992, 6.991], [9.555, 4.625, 9.093], [2.743, 8.135, 9.404], [4.294, 10.244, 7.774], [2.381, 9.061, 6.619], [7.684, 7.316, 5.614], [6.345, 6.823, 3.293], [4.411, 1.348, 9.891], [6.728, 0.744, 8.366], [3.374, 7.81, 2.871], [6.154, 3.853, 6.595], [1.55, 10.431, 9.1], [9.724, 8.514, 2.181], [7.774, 6.51, 8.951], [10.64, 1.18, 0.971], [5.629, 8.23, 9.378], [1.337, 0.209, 3.206], [1.76, 2.457, 8.978], [0.409, 3.726, 7.008], [6.818, 3.786, 3.637], [7.055, 8.884, 1.41], [2.609, 1.429, 0.764], [6.335, 3.332, 0.958], [9.753, 5.981, 7.0], [5.6, 1.678, 3.867], [1.45, 8.956, 1.348], [5.519, 6.585, 7.054], [1.637, 1.162, 6.223], [4.486, 4.978, 2.203], [10.878, 8.947, 10.273], [3.184, 4.758, 6.903], [8.422, 2.256, 10.271], [8.67, 4.442, 5.64], [7.579, 5.969, 1.048], [8.134, 1.605, 2.275], [10.617, 10.202, 5.308], [4.831, 7.191, 0.8], [10.74, 2.203, 4.423], [3.659, 9.788, 10.84], [10.357, 6.403, 0.677], [8.51, 2.71, 7.424], [2.231, 6.381, 0.566], [8.86, 10.597, 9.383], [9.081, 3.97, 1.058], [5.039, 5.594, 4.906], [10.384, 0.986, 8.13], [5.101, 8.659, 5.28], [3.185, 4.088, 10.479], [1.23, 5.735, 8.888], [3.639, 10.468, 2.41], [5.617, 0.775, 1.579], [2.707, 2.882, 4.464], [1.563, 8.519, 4.325]], "Te": [[8.914, 9.28, 5.697], [1.466, 4.878, 10.609], [8.529, 9.944, 2.042], [5.232, 10.749, 3.432], [7.008, 9.977, 9.412], [9.681, 6.527, 8.865], [7.537, 4.152, 10.697], [7.382, 3.028, 5.479], [1.029, 3.729, 4.085], [2.739, 6.922, 4.583]]}}, "structure_relaxed_by_dft": {"cubic_cell_side_angstrom": 10.87, "positions_angstrom": {"Al": [[6.41, 7.206, 1.589], [4.01, 9.631, 6.1], [4.197, 8.125, 10.389], [9.215, 2.119, 1.013], [1.592, 5.177, 7.216], [6.51, 2.285, 2.369], [3.472, 6.302, 1.845], [10.593, 10.098, 8.821], [9.545, 4.167, 7.266], [0.599, 0.693, 4.773], [4.86, 4.966, 6.542], [1.195, 1.44, 1.862], [8.667, 1.46, 8.639], [0.705, 8.452, 6.023], [5.683, 5.089, 3.346], [1.801, 9.347, 10.538], [3.234, 1.719, 5.652], [6.537, 7.407, 8.133], [9.112, 6.235, 5.106], [2.222, 9.397, 2.885], [10.825, 8.036, 0.929], [0.837, 2.019, 7.616], [9.212, 5.639, 1.791], [2.748, 9.478, 8.274], [5.993, 7.119, 5.126], [4.893, 1.049, 8.209], [2.964, 2.367, 10.135], [4.092, 0.428, 0.694]], "O": [[1.082, 3.195, 2.28], [9.472, 5.728, 3.468], [10.495, 8.875, 7.483], [8.117, 9.88, 3.848], [1.259, 6.604, 6.112], [2.087, 5.715, 3.326], [7.244, 9.028, 7.768], [10.039, 7.839, 5.115], [3.849, 0.116, 4.985], [4.259, 2.015, 6.979], [9.524, 4.662, 9.065], [2.706, 8.126, 9.41], [4.299, 10.246, 7.782], [2.389, 9.053, 6.631], [7.714, 7.326, 5.528], [6.342, 6.785, 3.285], [4.402, 1.35, 9.883], [6.713, 0.794, 8.329], [3.38, 7.818, 2.9], [6.174, 3.777, 6.537], [1.541, 10.425, 9.097], [9.667, 8.467, 2.165], [7.86, 6.674, 8.986], [10.619, 1.158, 0.964], [5.583, 8.165, 9.378], [1.324, 0.213, 3.211], [1.744, 2.454, 8.976], [0.414, 3.726, 7.003], [6.84, 3.767, 3.611], [7.033, 8.862, 1.397], [2.602, 1.428, 0.771], [6.328, 3.328, 0.938], [9.728, 5.995, 6.982], [5.542, 1.695, 3.837], [1.442, 8.938, 1.368], [5.621, 6.496, 7.033], [1.607, 1.163, 6.22], [4.453, 4.942, 2.217], [10.837, 8.961, 10.284], [3.209, 4.752, 6.888], [8.4, 2.253, 10.24], [8.667, 4.447, 5.618], [7.572, 5.949, 1.038], [8.117, 1.592, 2.259], [10.579, 10.19, 5.316], [4.804, 7.171, 0.838], [10.687, 2.21, 4.426], [3.648, 9.766, 10.84], [10.348, 6.383, 0.655], [8.516, 2.712, 7.389], [2.225, 6.358, 0.574], [8.792, 10.544, 9.338], [9.063, 3.956, 1.041], [5.046, 5.549, 4.896], [10.351, 0.977, 8.135], [5.111, 8.614, 5.306], [3.19, 4.085, 10.463], [1.272, 5.7, 8.889], [3.629, 10.474, 2.421], [5.618, 0.755, 1.578], [2.653, 2.859, 4.447], [1.574, 8.514, 4.347]], "Te": [[8.874, 9.243, 5.61], [1.476, 4.859, 10.602], [8.509, 9.913, 1.978], [5.218, 10.746, 3.425], [6.942, 9.989, 9.342], [9.737, 6.561, 8.833], [7.531, 4.149, 10.672], [7.433, 3.003, 5.436], [0.994, 3.72, 4.075], [2.74, 6.932, 4.602]]}}, "run_times": ["melt and quench on the learned potential PET-MAD-S 1.6 (with VASP's single points, to correct its pressure), 6 runs (97 to 100 atoms): 5,083 to 8,747 s each on 4 vCPUs (AMD EPYC, Intel Xeon).", "r²SCAN+rVV10 relaxation in VASP, 6 runs (97 to 100 atoms): 267 to 523 s each on 16 vCPUs (AMD EPYC, Intel Xeon).", "r²SCAN response to a field in VASP, 4 runs (97 to 100 atoms): 989 to 1,216 s each on 16 vCPUs (AMD EPYC).", "r²SCAN+rVV10 force constants in VASP, 4 runs (97 to 100 atoms): 401 to 551 s each on 16 vCPUs (AMD EPYC).", "r²SCAN+rVV10 elastic constants in VASP, 6 runs (97 to 100 atoms): 519 to 956 s each on 16 vCPUs (AMD EPYC, Intel Xeon).", "HSE06 levels in VASP, 4 runs (97 to 100 atoms): 88 to 130 s each on 16 vCPUs (AMD EPYC, Intel Xeon).", "r²SCAN optical spectrum in VASP, 4 runs (97 to 100 atoms): 326 to 547 s each on 16 vCPUs (AMD EPYC, Intel Xeon)."]}